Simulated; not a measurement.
{"formula": "K2UI5", "space_group": "Pnma", "property": "effective masses", "method": {"name": "r²SCAN+U without spin–orbit coupling or phonons, as the bare bands' conductivity masses, averaged over each edge's carriers at 300 K", "program": "The DFT code and BoltzTraP2 26.3.1"}, "notes": ["A carrier's mass is the harmonic mean over directions.", "The distance to the next band is the least at one k-point, among the states within 0.1 eV of the edge.", "A density-of-states mass is that of one band with both spins which would hold as many carriers.", "Spin–orbit coupling splits a degenerate valence top, and can make the holes' density-of-states mass lighter.", "The moments are held in their order, which a real crystal may have lost at 300 K. Another order, even of nearly the same energy, can halve or double a heavy mass.", "Values are capped at 50 mₑ. A heavier mass is only rough, and the interpolation's noise can make it far too light.", "These masses can depend strongly on the U, and with the same U two codes differed by a quarter in one of our tests. Real carriers in such a crystal may hop as small polarons, which are left out.", "In reality an actinide's 5f bands are much changed by spin–orbit coupling and by correlation, which are left out, so the figures for any edge that is made of them are only a rough guide.", "Coordinates of k are in the reciprocal axes of the conventional cell.", "The remaining notes are on the crystal's structure and ground state.", "The ground state's moments on uranium are the spins alone, without the orbital moments that spin–orbit coupling brings. The real moments on uranium, and their order, may be quite different, or they may vanish.", "In our tests on UO₂, CeO₂ and CeF₃, the gap in r²SCAN+U was about 1 to 3 eV too narrow (against the measured gaps in Chen and Kaltsoyannis, J. Phys. Chem. C 126, 11426, 2022; Lukens et al., Chemical Science, 2023; and Itoh et al., Journal of Luminescence, 2009).", "With spin–orbit coupling a gap in r²SCAN+U is usually too narrow, so it needn't be nearer the real one than the gap without.", "r²SCAN+U can choose the wrong magnetic order, or give one to a crystal that really has none."], "caution": "Some of these results are doubtful; see the notes after them.", "structure": {"cell": {"a": 14.488, "b": 9.905, "c": 9.2}, "sites": [["K", "8d", 0.1722, 0.0038, 0.0573], ["U", "4c", 0.0041, 0.25, 0.577], ["I", "4c", 0.0056, 0.25, 0.9345], ["I", "4c", 0.1828, 0.25, 0.3705], ["I", "4c", 0.2902, 0.25, 0.8359], ["I", "8d", 0.0788, 0.5451, 0.6699]], "relaxed_in": "r²SCAN+U (U = 1 eV on uranium)", "starting_structure": "a calculated one from the Materials Project"}, "values": {"electron_mass_mₑ": 3.7, "electron_masses_by_direction_mₑ": {"along b": 2.7, "along a": 3.5, "along c": 6.1}, "electron_density_of_states_mass_mₑ": 2.7, "effective_density_of_conduction_states_at_300_K_per_cm3": 1.1e+20, "conduction_bottom_at": "near k = (0, 0, 0.35)", "distance_to_the_next_conduction_band_of_its_spin_eV": 0.0, "distance_to_the_conduction_bottom_of_the_other_spin_eV": 0.64, "hole_mass_mₑ": 30, "hole_masses_by_direction_mₑ": {"along c": 20, "along b": 23, "along a": "over 50"}, "hole_density_of_states_mass_mₑ": 13, "effective_density_of_valence_states_at_300_K_per_cm3": 1.2e+21, "valence_top_at": "zone-boundary point k = (0.5, 0, 0.5)", "distance_to_the_next_valence_band_of_its_spin_eV": 0.0, "distance_to_the_valence_top_of_the_other_spin_eV": 1.17}, "ground_state": {"method": "r²SCAN+U", "program": "dft", "energy_above_hull_meV_per_atom": 0, "magnetic_order": "ferromagnetic", "kind_of_order_is_decided_in_this_method": false}, "notes_on_the_results": {"notes": ["The valence band comes within 0.02 eV of its top at a point near k = (0, 0, 0.35) too.", "Holes, whose edge lies at the zone-boundary point k = (0.5, 0, 0.5): 20.3 mₑ along c, 22.8 along b and 170 along a, with a harmonic mean of 30.2. Their band comes within 0.02 eV of that edge at a point near k = (0, 0, 0.35), where the gap counts as direct. Their density-of-states mass, that of one band with both spins which would hold as many carriers as all their valleys do, is 13.2 mₑ. Two bands of one spin meet at the edge, to within 5 meV. The other spin's edge lies about 1.17 eV lower.", "The remaining notes are on the crystal's structure and ground state.", "The magnetic order is undecided, since the lowest states are too close to rank with confidence.", "The ground state's band edges weren't searched for again with spin–orbit coupling, so its gap with that may be too wide."], "on_the_method": {"known_error": "We have no test on magnets or on bands as narrow as its electrons' and holes', whose masses depend strongly on the functional and the U, and whose real carriers often hop as small polarons."}}, "run_times": {"this_property": ["r²SCAN+U single point with band energies, 9 runs (32 atoms, 32 k-points, spin-polarised): from 3.1 min (bands at 14 k-points) to 12 min (bands at 160 k-points) on 16 vCPUs (AMD EPYC), summing to 70 min.", "BoltzTraP2, band interpolation and Boltzmann transport (32 atoms, 30 bands, 200 irreducible k-points): 5 s on 4 vCPUs (Intel Xeon).", "Together these used 19 vCPU-hours."]}}